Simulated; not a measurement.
{"formula": "Ca2FeNi3As4", "space_group": "P-4m2", "property": "orbital make-up of the electronic states", "method": {"name": "r²SCAN, with Löwdin's projections of the states", "program": "our DFT code", "known_error": "In our tests on 61 crystals, our DFT code and VASP agreed within 0.05 eV on a centre and 1 point on a share nine times in ten, but another choice of orbitals often changes a share by 10 to 60% of itself, and typically moves a centre by 0.1 eV, or by 0.3 for an early metal's d and 0.7 for a metal's p."}, "notes": ["Our DFT code projects the states on free atoms' orbitals, made orthogonal by Löwdin's method, and our own script averages over energy, so counts and shares are approximate.", "A shell's centre is the mean energy of the middle 80% of its filled states, over all its element's atoms, and its marks are the means around their 10% and 90% points. Its count includes its share of the bonds, so a formally empty shell has one too.", "Energies are from the Fermi level, and states are counted down to −12 eV, or −17 for As 4s and As 4p. A shell may have gaps between its marks, so its centre is a mean and needn't be a level. Weight in a distant band can pull a mark far out, and the centre too.", "Densities of states are of both spins, and are converged to about 5%, except beside narrow peaks and in dips. Those at the Fermi level are averaged over about 0.1 eV, so beside a steep edge they take in its tail.", "The rest of the states lies in shells that aren't named, such as most elements' outer s, or in no orbital, as between the atoms. Most metals' empty p shells aren't projected on, so their neighbours' counts and shares take in part of that weight.", "The empty d shell of Ca is projected on for the shares, and not for the counts.", "The d shell of Ca is wide enough to take in part of the neighbours' states, so its weight at the Fermi level can be too high.", "The remaining notes are on the crystal's structure and ground state.", "r²SCAN puts the magnetic metals Cr, Fe and Co too low in energy beside many of their compounds, so one that has been made can seem unstable, most of all where that element is among its competing phases.", "r²SCAN can give a metal moments that are too large, or that the real one lacks, and can choose the wrong order."], "values": {"filled_shells": {"Fe 3d": {"electrons_per_atom": 6.7, "centre_eV": -2.99, "lower_mark_eV": -4.7, "upper_mark_eV": -0.6}, "Ni 3d": {"electrons_per_atom": 8.9, "centre_eV": -2.02, "lower_mark_eV": -3.9, "upper_mark_eV": -0.8}, "As 4s": {"electrons_per_atom": 1.7, "centre_eV": -11.7, "lower_mark_eV": -13.3, "upper_mark_eV": -6.6}, "As 4p": {"electrons_per_atom": 4.1, "centre_eV": -4.04, "lower_mark_eV": -6.3, "upper_mark_eV": -1.1}}, "states_at_the_fermi_level_per_eV_per_atom": 0.48, "mean_states_per_eV_per_atom_in_ranges_from_the_fermi_level": {"−1.5 to 0 eV": 0.86, "−0.3 to 0 eV": 0.57, "0 to 0.3 eV": 0.31, "0 to 1.5 eV": 0.45}, "shares_at_the_fermi_level_percent": {"Ni 3d": 38, "As 4p": 23, "Fe 3d": 22, "Ca 3d": 8, "As 4s": 3, "the rest": 6}, "states_at_the_fermi_level_per_eV_per_atom_of_its_element": {"Ca 3d": 0.18, "Fe 3d": 1.06, "Ni 3d": 0.61, "As 4s": 0.037, "As 4p": 0.28}}, "structure": {"cell": {"a": 4.113, "c": 9.74}, "sites": [["Ca", "2g", 0, 0.5, 0.2554], ["Fe", "1a", 0, 0, 0], ["Ni", "1b", 0.5, 0.5, 0], ["Ni", "2g", 0, 0.5, 0.6199], ["As", "1c", 0.5, 0.5, 0.5], ["As", "1d", 0, 0, 0.5], ["As", "2g", 0, 0.5, 0.8643]], "relaxed_in": "r²SCAN", "starting_structure": "a calculated one from the Alexandria database"}, "ground_state": {"method": "r²SCAN", "program": "our DFT code", "energy_above_hull_meV_per_atom": 11, "magnetic_order": "antiferromagnetic"}, "notes_on_the_results": {"notes": ["Within 1.5 eV of the Fermi level the density of states, per eV and atom and averaged over about 0.1 eV, is highest (1.45) at the lower end of that range. Within 1.5 eV of the Fermi level it is lowest (0.24) at +0.20 eV."]}, "run_times": {"this_property": ["Our DFT code, r²SCAN single point with density of states, 2 runs (20 atoms, 7×7×7 k-mesh, 12×12×12 k-mesh for the density of states, spin-polarised): 6.0 to 8.2 min each on 16 vCPUs.", "Of these, the runs added for the analysis of the shells (methods run: r²SCAN) used 96 vCPU-minutes.", "Of these, the runs added for the analysis of the Fermi level (methods run: r²SCAN) used 2.2 vCPU-hours.", "A calculation may also rest on runs that weren't added for it."]}}